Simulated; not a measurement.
{"formula": "Sr5P3F", "space_group": "P6_3/mcm", "property": "Seebeck coefficient against doping and temperature", "of": {"carriers": "holes"}, "method": {"name": "Boltzmann equation at a constant relaxation time, on HSE06's bands with spin–orbit coupling, as our own script fitted them to its levels and r²SCAN's", "program": "The DFT code and BoltzTraP2 26.3.1", "known_error": "In our only tests with gaps over 1 eV in r²SCAN, on three oxides and TiCoSb, whose gaps reach 2.2 eV, it fell short of all 14 measured coefficients, typically by a third."}, "notes": ["BoltzTraP2 interpolated the bands from 68 k-points that symmetry leaves distinct, and misses further points near the edges by about 3 meV.", "Each mass is that of one parabolic band with as many holes and the same conductivity or Seebeck coefficient.", "The values without an axis are for grains of all orientations side by side.", "While one sign of carrier conducts, the coefficient depends on how the relaxation time changes with energy, and not on its length. The second set of values has scattering in proportion to the density of states, which in doped crystals missed measurements by more, nearly always falling short, and sometimes had the wrong sign.", "The highest power factor is sought among the dopings of 10¹⁷ to 10²¹ per cm³ that give the coefficient the carriers' own sign, and leave the Fermi level within 0.5 eV of the gap.", "Doping only moves the Fermi level in the static crystal's bands, which is crude at 10²¹ per cm³. Phonon drag and polarons are left out, and whether the crystal can be so doped or so heated isn't calculated.", "The remaining notes are on the crystal's structure and ground state.", "The gap in r²SCAN+rVV10 is typically 20 to 30% too narrow, by our tests."], "caution": "Some of these results are doubtful; see the notes after them.", "values": {"net_doping_per_cm3": [1e+18, 1e+19, 1e+20, 1e+21], "seebeck_coefficient_microvolt_per_K": {"300 K": [323, 145, 41, null], "600 K": [418, 227, 82, null], "900 K": [476, 282, 118, null]}, "seebeck_coefficient_with_scattering_by_density_of_states_microvolt_per_K": {"300 K": [268, 100, 14, null], "600 K": [358, 170, 34, null], "900 K": [411, 218, 56, null]}, "seebeck_coefficient_by_axis_microvolt_per_K": {"a": {"300 K": [324, 145, 41, null], "600 K": [417, 227, 81, null], "900 K": [475, 281, 116, null]}, "c": {"300 K": [323, 145, 42, null], "600 K": [418, 228, 82, null], "900 K": [477, 283, 119, null]}}, "conductivity_over_relaxation_time_1e18_per_ohm_m_s": {"300 K": [0.11, 1.1, 8.5, null], "600 K": [0.1, 1.0, 8.2, null], "900 K": [0.093, 0.91, 7.6, null]}, "conductivity_over_relaxation_time_by_axis_1e18_per_ohm_m_s": {"a": {"300 K": [0.069, 0.66, 5.1, null], "600 K": [0.062, 0.6, 4.9, null], "900 K": [0.055, 0.54, 4.5, null]}, "c": {"300 K": [0.21, 2.0, 15, null], "600 K": [0.19, 1.8, 15, null], "900 K": [0.17, 1.6, 14, null]}}, "undoped_seebeck_coefficient_microvolt_per_K": {"900 K": 490}, "undoped_seebeck_coefficient_with_scattering_by_density_of_states_microvolt_per_K": {"900 K": 824}, "undoped_seebeck_coefficient_by_axis_microvolt_per_K": {"a": {"900 K": 526}, "c": {"900 K": 466}}, "undoped_conductivity_over_relaxation_time_1e18_per_ohm_m_s": {"900 K": 0.00071}, "undoped_conductivity_over_relaxation_time_by_axis_1e18_per_ohm_m_s": {"a": {"900 K": 0.00041}, "c": {"900 K": 0.0013}}, "undoped_carriers_of_each_sign_per_cm3": {"900 K": 6100000000000000.0}, "fermi_level_below_the_valence_band_top_eV": {"300 K": [-0.03, 0.05, 0.25, null], "600 K": [-0.12, 0.01, 0.23, null], "900 K": [-0.24, -0.05, 0.21, null]}, "conductivity_mass_in_electron_masses": {"300 K": [0.25, 0.26, 0.33, null], "600 K": [0.27, 0.28, 0.35, null], "900 K": [0.3, 0.31, 0.37, null]}, "seebeck_mass_in_electron_masses": {"300 K": [0.26, 0.27, 0.3, null], "600 K": [0.28, 0.28, 0.31, null], "900 K": [0.29, 0.29, 0.32, null]}, "highest_power_factor_over_relaxation_time_1e10_W_per_m_K2_s": {"300 K": 2.3, "600 K": 6.2, "900 K": 11}, "doping_at_that_power_factor_per_cm3": {"300 K": 1e+19, "600 K": 3e+19, "900 K": 6e+19}, "seebeck_coefficient_at_that_power_factor_microvolt_per_K": {"300 K": 135, "600 K": 140, "900 K": 145}, "gap_of_these_bands_eV": 1.51}, "structure": {"cell": {"a": 8.726, "c": 6.895}, "sites": [["Sr", "4d", "1/3", "2/3", 0], ["Sr", "6g", 0.2471, 0, 0.25], ["P", "6g", 0.6078, 0, 0.25], ["F", "2b", 0, 0, 0]], "relaxed_in": "r²SCAN+rVV10", "starting_structure": "a guess, made by putting other elements into another crystal's structure, and relaxing or resizing it with learned potentials"}, "ground_state": {"method": "r²SCAN+rVV10", "program": "dft", "energy_above_hull_meV_per_atom": 0, "magnetic_order": "none"}, "notes_on_the_results": {"notes": ["The bands are r²SCAN's, corrected by a fit to HSE06's own levels at 46 k-points. Near the edges the fit misses a point that is left out of it by about 9 meV, on average.", "The bands have a gap of 1.51 eV, against a gap of 1.20 eV in r²SCAN with spin–orbit coupling.", "Within 0.3 eV of their top, the valence bands have maxima at Γ (one valley). Near the conduction band's bottom the fit misses one of HSE06's own levels by 26 meV.", "The undoped values hang on the gap, and the coefficient above all on the assumption that electrons and holes have the same relaxation time. At 900 K they hold only for a perfect crystal, since a real one's defects can outnumber so few carriers. At 900 K the coefficient can be tens of μV/K off, since the sums count no state over 18 kT from the Fermi level. At 300 and 600 K the gap is too wide for the sums to give them.", "A null Seebeck coefficient at one doping is where the Fermi level would lie over 0.5 eV beyond the gap, which wasn't calculated."]}, "run_times": {"this_property": ["r²SCAN single point, 2 runs (18 atoms): 11 s (36 k-points) and 28 s (150 k-points) on 4 vCPUs.", "r²SCAN single point with band energies (18 atoms, 36 k-points, bands at 40 k-points): 12 s on 16 vCPUs (AMD EPYC).", "r²SCAN single point with band energies, 2 runs (18 atoms, 36 k-points): 16 s (bands at 11 k-points) and 21 s (bands at 8 k-points) on 4 vCPUs.", "r²SCAN+SOC single point with band energies, 5 runs (18 atoms, 36 k-points): from 15 s (bands at 4 k-points) to 55 s (bands at 51 k-points) on 16 vCPUs (AMD EPYC), summing to 2.4 min.", "Gaussian-process model of a hybrid's correction to the bands, 4 runs: 1 to 2 s each on 4 vCPUs (AMD EPYC), summing to 5 s.", "HSE06+SOC single point with band energies, 4 runs (18 atoms, 12 k-points, light settings): from 1.7 min (bands at 9 k-points) to 2.5 min (bands at 12 k-points) on 32 vCPUs (AMD EPYC), summing to 8.2 min.", "BoltzTraP2, band interpolation and Boltzmann transport (18 atoms, 10 bands, 68 irreducible k-points): 3 s on 4 vCPUs (AMD EPYC).", "BoltzTraP2, band interpolation and search for valleys (18 atoms, 10 bands, 68 irreducible k-points): 2 s on 4 vCPUs (AMD EPYC).", "Together these used 5.2 vCPU-hours."]}}